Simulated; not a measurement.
{"formula": "AgHg2AlTe4", "space_group": "I-42m", "property": "Bader charges", "method": {"name": "r²SCAN+rVV10, with Bader's analysis of the density", "program": "our DFT code", "known_error": "In our tests on over 100 crystals, our DFT code's and VASP's mean charges of an element differed by 0.01 e in the median, and by about 0.3 e at most, in perchlorates, where our DFT code's match a calculation with all the electrons."}, "notes": ["A Bader charge is not an oxidation state: in a salt it's usually smaller, and in an alloy it also counts how the atoms share the space.", "Our own script averages the atoms' charges, and gives any maximum of the density on a bond between two like atoms of a non-metal or metalloid to those atoms.", "The values leave out spin–orbit coupling.", "The remaining notes are on the crystal's structure and ground state.", "The ground state's two gaps alone don't show whether spin–orbit coupling has inverted the bands.", "r²SCAN+rVV10 puts Cu's and Ag's filled d levels too high, so such a compound's gap is typically 0.6 to 1.1 eV too narrow, and can close.", "With spin–orbit coupling a gap in r²SCAN+rVV10 is usually too narrow, unless the bands are inverted, so it needn't be nearer the real one than the gap without."], "values": {"mean_charges_e": {"Ag": 0.16, "Hg": 0.18, "Al": 1.98, "Te": -0.62}, "mean_basin_volumes_Å3": {"Ag": 25.5, "Hg": 29.3, "Al": 8.7, "Te": 41.6}}, "structure": {"cell": {"a": 6.434, "c": 12.532}, "sites": [["Ag", "2a", 0, 0, 0], ["Hg", "4d", 0, 0.5, 0.25], ["Al", "2b", 0, 0, 0.5], ["Te", "8i", 0.2401, 0.2401, 0.3833]], "relaxed_in": "r²SCAN+rVV10", "starting_structure": "a calculated one from the Alexandria database"}, "ground_state": {"method": "r²SCAN+rVV10", "program": "our DFT code", "energy_above_hull_meV_per_atom": 2, "magnetic_order": "none"}, "run_times": {"this_property": ["Our DFT code, r²SCAN+rVV10 single point with Bader charges (8 atoms, 147 k-points): 35 s on 4 vCPUs (Intel Xeon)."]}}